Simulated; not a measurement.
{"material": "amorphous SiO₂/largely crystalline HfO₂ with an oxide layer of 50% Hg and 50% La", "family": "dipole layers between amorphous silica and largely crystalline hafnia", "design": {"dopant": "La", "codopant": "Hg", "share": 50}, "added_cations_1e14_per_cm2": {"Hg": 3.63, "La": 3.63}, "method": "Learned potentials made this structure. NEP89 quenched the two films, and PET-MAD relaxed them, and then, with every mass set to 25 u, melted the middle of the stack at 5000 K, held it at 3200 K for 4.5 ps, cooled it to 1400 K in 9 ps and then to 100 K, and relaxed it. r²SCAN at 500 eV (PAW, Γ point, dipole correction) then relaxed it for up to 12 steps, towards 0.12 eV/Å. Atoms tagged 0 stayed where the potentials put them, and those tagged 2 moved as one body. The undoped stacks' and crystalline oxides' values were calculated beforehand in the DFT code, with the same PAW files. A threshold shift is the vacuum step of a blank, which is the same stack with a layer of HfO₂, less this stack's.", "check_against_measurements": "This method missed its check: for six elements, differences between mean shifts were 0.32 V off, where 0.25 was allowed and predicting no change gives 0.44. That supports a large change's direction, and not its size. The other quantities are unchecked. No measured shift was compared for Hg.", "limits": "There is no silicon channel, gate metal or fixed charge, and the layer was put at the interface by hand. The potentials have no explicit long-range electrostatics. PET-MAD's energies favour large dipoles more than r²SCAN's do, so it probably exaggerates differences between layers. The slab's free faces can set its gap. The melt's height is fixed by an assumed volume for each oxide, which the added thickness mostly repeats.", "note": "This is one small glass. Its step scatters from glass to glass by 0.6 to 1.2 V, depending on the layer, so only the mean of many is a prediction. A state's shares are as the DFT code divides it among the atoms, and another division would give other shares.", "zero_of_the_shifts": "The blank only adds HfO₂ to HfO₂, which should shift nothing, yet its vacuum step lies 0.26 ± 0.05 V from that of the stack with no layer, for an unknown cause. So the zero of these shifts is unsure by about that much, and those from the blank were mostly more negative than the measured ones.", "left_out_of_the_mean_because": "the gap was under 0.2 eV", "r2SCAN": {"vacuum_step_hafnia_less_silica_eV": -1.414, "slab_gap_eV": 0.019, "highest_filled_state_shares": {"O": 0.91, "Si": 0.01, "Hf": 0.02, "Hg": 0.05, "La": 0.01}, "lowest_empty_state_shares": {"O": 0.92, "Si": 0.02, "Hf": 0.01, "Hg": 0.03, "La": 0.02}, "threshold_shift_V": -0.079, "largest_force_left_eV_per_angstrom": 0.078, "dopants": {"Hg": {"effective_coordination_number": 1.76, "oxygen_bond_angstrom": 2.133, "share_of_its_oxygens_on_Si": 0.57, "share_of_its_oxygens_on_Hf": 0.57}, "La": {"effective_coordination_number": 6.1, "oxygen_bond_angstrom": 2.481, "share_of_its_oxygens_on_Si": 0.38, "share_of_its_oxygens_on_Hf": 0.75}}, "Si_O_Si_bridges": 40, "oxygens_on_one_Si": 17, "O_O_bonds": 0}, "structure_from_the_learned_potentials": {"cell_angstrom": [10.5, 10.5, 29.0], "elements": "O Si Si O O Si Si O O Si O O Si O O O O O Si O O O O O O O O O Si O O Si O O O Si Si O O O Si O O O Si O O Si O O Si Si Si O Si O O O O Si O O Si Si Si O Si Si O O O O Hf Hf O Hf Hf O O O Hf Hf O O O O O O O O O O Hf O O O Hf Hf Hf O O O O O O Hf O Hf O O O O O O O O O Hf Hf Hf O O O Hf O O O Hf O O Hf Hf Hf O O Hf O O Hf O O Hf O Hf O Hg O O La O O La Hg Hg La O O O O Hg O La", "tags": "100010111110100100110000101010101110111100001000010111000110101000100110121112112212122212122221121221112221121211222221211111121211212222111122111111111111111111", "positions_angstrom": [[10.405, 0.264, 9.707], [2.773, 7.508, 5.936], [5.548, 6.995, 6.74], [3.584, 1.217, 7.681], [4.188, 10.128, 9.799], [3.217, 6.475, 8.446], [9.979, 5.255, 10.467], [0.974, 8.953, 17.524], [9.472, 1.934, 14.214], [5.603, 0.134, 16.19], [7.666, 2.65, 8.955], [2.497, 7.604, 7.535], [0.177, 2.693, 13.468], [8.548, 8.969, 5.778], [0.393, 4.509, 6.514], [0.808, 9.644, 11.937], [6.854, 7.806, 7.252], [10.115, 5.268, 8.877], [3.861, 1.112, 9.282], [5.648, 9.247, 15.338], [9.142, 8.653, 8.348], [6.147, 5.694, 5.978], [2.276, 0.732, 5.548], [8.913, 0.657, 7.315], [1.058, 4.901, 10.766], [10.33, 0.14, 5.171], [0.541, 1.822, 12.08], [8.212, 4.478, 7.222], [0.016, 0.417, 11.349], [4.796, 1.503, 5.398], [8.956, 4.09, 10.877], [2.027, 4.667, 6.468], [3.076, 6.549, 10.057], [8.963, 0.284, 11.878], [5.062, 2.168, 9.663], [0.05, 9.358, 8.769], [6.146, 3.255, 9.204], [1.761, 7.148, 14.942], [6.53, 10.139, 12.186], [1.459, 7.109, 12.161], [6.69, 4.342, 6.679], [7.545, 0.778, 5.054], [4.416, 7.71, 5.784], [2.776, 3.269, 6.058], [7.455, 0.574, 11.289], [5.593, 3.934, 7.821], [2.401, 5.958, 5.5], [9.656, 5.201, 7.33], [9.346, 6.672, 6.719], [7.218, 2.155, 11.588], [8.824, 0.057, 5.783], [0.954, 0.065, 17.148], [0.126, 8.033, 11.594], [0.589, 8.305, 9.897], [1.202, 10.078, 5.876], [2.55, 5.073, 7.956], [4.798, 6.534, 8.1], [9.65, 6.677, 11.085], [2.588, 1.653, 10.167], [6.364, 1.635, 5.812], [6.363, 4.302, 10.423], [6.475, 1.238, 7.394], [7.498, 3.75, 11.494], [3.366, 1.736, 6.165], [7.773, 1.135, 8.377], [0.888, 9.844, 7.466], [2.164, 5.982, 11.253], [8.456, 7.984, 7.044], [6.737, 3.186, 5.566], [2.924, 5.053, 12.399], [7.512, 0.222, 9.68], [1.851, 8.677, 5.282], [4.894, 9.479, 19.628], [4.712, 2.285, 23.52], [7.173, 0.593, 15.863], [8.652, 1.829, 16.077], [8.434, 5.015, 14.472], [2.961, 1.137, 23.944], [10.211, 5.71, 15.13], [9.744, 2.02, 20.254], [2.959, 10.203, 22.416], [6.464, 10.201, 22.414], [8.156, 3.794, 15.939], [4.711, 3.538, 21.938], [8.95, 8.153, 15.828], [6.464, 8.828, 23.885], [9.962, 8.828, 23.896], [8.222, 8.79, 21.933], [9.564, 8.227, 12.864], [2.959, 6.39, 23.945], [9.921, 9.872, 20.345], [4.712, 0.814, 22.129], [9.959, 4.948, 22.421], [8.211, 6.066, 22.125], [6.462, 1.136, 23.943], [3.008, 9.857, 20.305], [8.26, 0.827, 19.602], [4.711, 7.536, 23.516], [1.209, 2.324, 19.948], [1.203, 8.79, 21.933], [8.214, 3.54, 21.936], [4.96, 6.496, 17.33], [8.164, 9.42, 18.584], [6.656, 2.22, 19.788], [1.21, 0.817, 22.127], [2.958, 4.949, 22.423], [4.71, 6.063, 22.13], [1.194, 5.672, 19.389], [10.094, 0.492, 16.457], [6.463, 3.578, 23.891], [3.217, 1.994, 19.971], [8.213, 0.817, 22.124], [1.499, 3.023, 14.395], [2.645, 7.311, 19.318], [1.21, 3.539, 21.94], [2.957, 8.829, 23.884], [6.461, 6.388, 23.943], [8.213, 2.284, 23.518], [6.461, 4.95, 22.42], [4.866, 3.075, 19.906], [4.712, 8.788, 21.933], [0.023, 7.421, 19.855], [5.638, 7.712, 19.526], [1.514, 5.325, 14.17], [8.078, 6.566, 18.745], [10.087, 4.879, 20.344], [1.319, 3.64, 18.54], [8.213, 7.536, 23.516], [8.492, 2.043, 18.038], [9.957, 3.576, 23.894], [0.255, 7.387, 16.203], [1.304, 8.981, 19.643], [1.208, 7.537, 23.517], [3.02, 4.942, 20.301], [9.958, 6.384, 23.945], [9.962, 10.198, 22.418], [9.961, 1.133, 23.945], [1.209, 6.064, 22.129], [8.63, 8.06, 19.906], [4.46, 4.01, 18.216], [6.53, 10.234, 20.394], [4.496, 6.059, 19.154], [2.961, 3.579, 23.896], [1.21, 2.283, 23.522], [7.331, 4.401, 12.933], [3.01, 10.36, 14.291], [3.166, 4.756, 15.242], [6.957, 6.325, 14.98], [8.204, 4.17, 19.219], [0.623, 6.071, 17.592], [6.043, 4.914, 20.208], [6.854, 7.822, 17.043], [5.024, 5.598, 15.13], [3.813, 10.074, 11.862], [3.002, 2.847, 16.626], [10.254, 4.257, 13.197], [2.192, 0.503, 16.216], [4.682, 1.422, 15.917], [1.183, 0.614, 18.686], [2.849, 3.189, 11.393], [5.34, 10.093, 17.768], [8.0, 9.319, 13.912]]}, "structure_after_r2SCAN": {"cell_angstrom": [10.5, 10.5, 29.0], "elements": "O Si Si O O Si Si O O Si O O Si O O O O O Si O O O O O O O O O Si O O Si O O O Si Si O O O Si O O O Si O O Si O O Si Si Si O Si O O O O Si O O Si Si Si O Si Si O O O O Hf Hf O Hf Hf O O O Hf Hf O O O O O O O O O O Hf O O O Hf Hf Hf O O O O O O Hf O Hf O O O O O O O O O Hf Hf Hf O O O Hf O O O Hf O O Hf Hf Hf O O Hf O O Hf O O Hf O Hf O Hg O O La O O La Hg Hg La O O O O Hg O La", "tags": "100010111110100100110000101010101110111100001000010111000110101000100110121112112212122212122221121221112221121211222221211111121211212222111122111111111111111111", "positions_angstrom": [[10.454, 0.218, 9.746], [2.773, 7.508, 5.936], [5.548, 6.995, 6.74], [3.584, 1.217, 7.681], [4.334, 10.056, 9.672], [3.217, 6.475, 8.446], [10.078, 5.121, 10.454], [1.334, 8.953, 17.427], [9.675, 2.082, 14.16], [5.975, 0.013, 16.156], [7.693, 2.647, 8.952], [2.497, 7.604, 7.535], [0.426, 2.717, 13.387], [8.548, 8.969, 5.778], [0.393, 4.509, 6.514], [0.819, 9.532, 11.962], [6.854, 7.806, 7.252], [10.115, 5.268, 8.877], [3.944, 1.054, 9.251], [5.818, 9.17, 15.236], [9.142, 8.653, 8.348], [6.147, 5.694, 5.978], [2.276, 0.732, 5.548], [8.913, 0.657, 7.315], [1.17, 4.81, 10.682], [10.33, 0.14, 5.171], [0.651, 1.744, 12.048], [8.212, 4.478, 7.222], [0.063, 0.355, 11.382], [4.796, 1.503, 5.398], [9.068, 3.963, 10.882], [2.027, 4.667, 6.468], [3.139, 6.543, 10.05], [9.025, 0.189, 11.926], [5.107, 2.151, 9.66], [0.05, 9.358, 8.769], [6.176, 3.258, 9.204], [2.059, 7.142, 14.82], [6.602, 10.024, 12.133], [1.554, 7.018, 12.101], [6.69, 4.342, 6.679], [7.545, 0.778, 5.054], [4.416, 7.71, 5.784], [2.776, 3.269, 6.058], [7.536, 0.511, 11.299], [5.593, 3.934, 7.821], [2.401, 5.958, 5.5], [9.656, 5.201, 7.33], [9.346, 6.672, 6.719], [7.289, 2.077, 11.629], [8.824, 0.057, 5.783], [1.405, 0.07, 17.078], [0.27, 7.943, 11.51], [0.643, 8.268, 9.859], [1.202, 10.078, 5.876], [2.55, 5.073, 7.956], [4.798, 6.534, 8.1], [9.75, 6.606, 11.007], [2.702, 1.511, 10.226], [6.364, 1.635, 5.812], [6.447, 4.248, 10.472], [6.475, 1.238, 7.394], [7.595, 3.666, 11.515], [3.366, 1.736, 6.165], [7.773, 1.135, 8.377], [0.888, 9.844, 7.466], [2.26, 5.885, 11.207], [8.456, 7.984, 7.044], [6.737, 3.186, 5.566], [3.072, 4.984, 12.317], [7.583, 0.213, 9.686], [1.851, 8.677, 5.282], [5.399, 9.348, 19.607], [5.261, 2.247, 23.424], [7.576, 0.317, 15.738], [8.939, 1.726, 15.995], [8.765, 4.891, 14.462], [3.51, 1.099, 23.848], [10.531, 5.619, 15.174], [10.23, 2.02, 20.041], [3.508, 10.165, 22.321], [7.014, 10.163, 22.319], [8.417, 3.72, 15.963], [5.261, 3.5, 21.842], [9.335, 8.167, 15.727], [7.013, 8.79, 23.789], [10.511, 8.789, 23.8], [8.772, 8.752, 21.838], [9.661, 7.98, 12.75], [3.509, 6.351, 23.85], [10.454, 9.846, 20.24], [5.261, 0.776, 22.034], [10.508, 4.91, 22.325], [8.76, 6.028, 22.03], [7.012, 1.098, 23.847], [3.532, 9.841, 20.212], [8.749, 0.706, 19.539], [5.26, 7.498, 23.421], [1.727, 2.317, 19.886], [1.753, 8.752, 21.838], [8.763, 3.502, 21.841], [5.53, 6.372, 17.222], [8.695, 9.317, 18.537], [7.162, 2.162, 19.782], [1.76, 0.779, 22.032], [3.507, 4.911, 22.328], [5.259, 6.025, 22.035], [1.742, 5.651, 19.301], [10.582, 0.678, 16.429], [7.012, 3.54, 23.796], [3.723, 1.966, 19.924], [8.763, 0.779, 22.029], [1.788, 3.001, 14.252], [3.216, 7.301, 19.207], [1.76, 3.501, 21.845], [3.506, 8.791, 23.789], [7.011, 6.35, 23.848], [8.763, 2.246, 23.423], [7.011, 4.912, 22.324], [5.384, 3.012, 19.838], [5.262, 8.75, 21.838], [0.597, 7.382, 19.792], [6.185, 7.602, 19.427], [1.824, 5.275, 14.142], [8.657, 6.522, 18.654], [10.648, 4.821, 20.236], [1.873, 3.599, 18.444], [8.762, 7.498, 23.42], [8.772, 1.894, 17.956], [10.506, 3.538, 23.799], [0.63, 7.358, 16.142], [1.842, 8.968, 19.549], [1.757, 7.499, 23.422], [3.564, 4.902, 20.203], [10.508, 6.346, 23.85], [10.511, 10.16, 22.323], [10.51, 1.095, 23.85], [1.758, 6.026, 22.034], [9.209, 7.972, 19.864], [4.935, 3.959, 18.133], [7.039, 10.156, 20.295], [5.023, 5.974, 19.076], [3.51, 3.54, 23.8], [1.76, 2.245, 23.427], [7.546, 4.327, 12.964], [3.318, 10.083, 14.222], [3.557, 4.749, 15.129], [7.372, 6.397, 14.813], [8.737, 4.059, 19.158], [1.201, 6.068, 17.503], [6.566, 4.853, 20.09], [7.383, 7.775, 17.085], [5.404, 5.656, 14.986], [4.015, 9.872, 11.747], [3.458, 2.821, 16.533], [10.535, 4.3, 13.106], [2.655, 0.429, 16.124], [5.162, 1.374, 15.963], [1.719, 0.596, 18.606], [3.009, 3.084, 11.392], [5.831, 9.94, 17.716], [7.857, 8.977, 13.836]]}, "run_times": ["melt and quench of 2 cells with the learned potential PET-MAD, 64 runs (162 atoms): 2,483 to 5,645 s each on 4 vCPUs (AMD EPYC, Intel Xeon).", "r²SCAN relaxation, 117 runs (162 atoms): 129 to 1,489 s each on 16 vCPUs (AMD EPYC, Intel Xeon).", "HSE06 single point, 3 runs (162 atoms): 426 to 849 s each on 16 vCPUs (AMD EPYC, Intel Xeon)."]}